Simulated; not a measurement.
{"property": "capture of carriers at a defect's level", "host": "monoclinic ZrO₂", "formula": "ZrO2", "space_group": "P2_1/c", "defect": "Se on a site of O", "symbol": "Se_O", "level": "(+8/+7)", "lies_on": "site 2 of O's 2 kinds (3 Zr at a mean 2.09 Å in the crystal)", "series": ["Capture at the levels of Se_O in monoclinic ZrO₂", "Capture at the (+8/+7) level of Se_O in monoclinic ZrO₂, alone and with a neighbouring defect", "Capture at the (+8/+7) level of defects on a site of O in monoclinic ZrO₂", "Capture at the (+8/+7) level of Se on an anion's site, in several hosts"], "method": "Every value is calculated by DFT, and not measured, in our plane-wave PAW DFT code. Each is under its method's name: the screened hybrid HSE06; DD-r²SCAN, which is r²SCAN with a share of 1/ε∞ = 0.206 of unscreened exact exchange; the middle-range hybrid HISS; or plain r²SCAN, whose gap is too narrow. The cell has 144 sites, on r²SCAN's lattice, with one mean-value k-point and smooth cutoffs centred on 510 eV (HSE06 and HISS) and 540 eV (DD-r²SCAN and r²SCAN). Each charge's start came from a search of many sites, shapes and spins in r²SCAN and HSE06. HSE06 relaxed those starts. To find two states that a downhill path joins, one charge's structure is then given the other charge and relaxed. Each method relaxed both states at those spins, and followed each along the line through the minima, with closed shells kept unpolarised. Lower electronic states were searched for at both minima's structures, and not at the other points. The points take a looser SCF tolerance than the default, which moved a test's energy by under 0.2 meV. Where the carrier leaves its orbital on the defect, the difference of the two curves is extended as a straight line. Levels have Kumagai and Oba's correction (Phys. Rev. B 89, 195205), and count from that method's own band edges. The ions beyond the cell are added, as a second vibration that a point charge displaces, to the relaxation energies, Huang–Rhys factors, light, barriers and cross-sections. Cross-sections follow Alkauskas, Yan and Van de Walle (Phys. Rev. B 90, 075202), on each method's anharmonic curves. All take HSE06's electron–phonon coupling with the bands within 26 meV of the edge, uncorrected for the cell's charge, and a point charge's Sommerfeld factor at HSE06's harmonic mean mass. That analysis is by our own code. There is no spin–orbit coupling, dispersion term, vibrational entropy or narrowing of the gap by vibrations.", "lab_check": {"result": "This kind missed most of the marks that were set before it was compared with measurements. Only its levels passed. The figures are HSE06's, mostly for Si, Ge and GaN, and no gate oxide or silicon nitride was checked.", "levels": "Passed in HSE06 and DD-r²SCAN, and missed in the other two. 55 of 57 were found, and missed by 0.13 eV on average (10% of the gap), and by up to 0.67. DD-r²SCAN's missed by 0.13, HISS's by 0.18 and r²SCAN's by 0.28. Differences within a host missed by 0.14 eV, which is 90% of their mean size, though those over 0.2 eV had the right sign in 93% of pairs. The only three in oxides (Ga₂O₃ and ZnO) were all about 0.4 eV too shallow (34 to 71% of their depth). HSE06's gaps of GaN and AlN are 8% too narrow, and the other hybrids' 5 to 16% too wide. Oxides' gaps may be further off.", "relaxation_energies": "Missed. 20 were too large by 0.17 eV on average (53% of the measured mean), as an offset and not a factor, and the other hybrids' were larger still. In GaN about 0.07 eV of that comes from how the measured ones are defined. Changes within a host were good to 28%, and those over 0.1 eV had the right sign in 96% of pairs. Ten phonon energies were 37% too low, largely as they leave out the ions beyond the cell.", "light": "Missed. All 16 energies were too low, by 0.45 eV on average (17%; DD-r²SCAN's missed by 12% and HISS's by 11%) and by up to 1.3 in ZnO, though changes over 0.2 eV within a host all had the right sign. Ten widths in GaN were within 11% on average, but their order was unreliable.", "cross_sections": "Missed badly. 30 of 44 got a value. The 16 that release under three times their relaxation energy were off by a median factor of 10, and by up to 10⁵. The other 14 were off by a median factor of about 6,000, and by up to 10¹⁰ or more, nearly all too low, as were all 7 at attractive centres.", "barriers": "Missed. The cross-sections' own had a value for only 11, which missed by 0.02 eV on average, or as much as their size. Of the 16 classical barriers on the curves, 8 were under 0.1 eV, and the rest were 0.12 to 2.3 eV. So a high barrier or a small cross-section here doesn't show that the real capture is slow."}, "known_error": "A random sample, of 69 levels of 25 defects, was repeated in HSE06 in a cell about twice as large, at one k-point. In gaps over 2 eV the levels moved by 0.3% of the gap on average, the relaxation energies by 1.5% of their mean and the barriers by 5% of theirs. In narrower gaps those were 1.3%, 7% and 27%, the last mostly in a few cases. Cross-sections typically moved under twofold, but at worst by over 10⁵ (in Ge). By the later, fuller set of those repeats, about one in nine distances between the minima, and one in seven Huang–Rhys factors, moved by 10% or more. Searching 26 crossings in all coordinates changed their barriers by about 20% of their mean, and lowered 5 by over 0.1 eV. In a small cell, VASP's HSE06 repeated 172 sums of the two relaxation energies to 0.3% of their mean in the wider gaps, and to 0.5% in the narrower. In one more it ended in another electronic state, and was 55% higher. A barrier that rests on an extended curve is rough. Searching 47 defects again, with three times the random moves, found a state that was over 0.1 eV lower at 5 of their 154 stable charges (3%), all in oxides.", "definitions": "Q is the mass-weighted distance along the straight line from the higher charge's minimum (x = 0) to the lower's (x = 1). A charge's relaxation energy is its energy at the other's structure above its own minimum. Its phonon energy is from the cell's curvature along Q about that minimum, and its Huang–Rhys factor counts the phonons in its relaxation. A barrier on the curves is the least classical energy at which the two states meet, with the carrier at its band's edge. Tunnelling or a crossing off the line can make a real activation energy far lower, and a repulsive centre's field adds to it. Marcus's is (released − λ)²/4λ, for the mean relaxation energy λ, where the two are within twofold. A capture is inverted if it releases more than the final charge's relaxation energy. Light's energies are vertical ones, between the level and that band's edge. They're given where they lie in the gap and both charges keep the carrier on the defect, and don't show that it glows. A width is at half height, for a Gaussian. It takes one vibration along the line for all those in the cell, and so is narrower than they would give wherever soft and stiff ones both take part. A cross-section is for direct capture by many phonons alone, into one final structure, and is the coefficient over √(3kT/m), with the density-of-states mass. It leaves out capture through excited or hydrogen-like states, other vibrations, Auger capture and light, so a real one can be far larger. The carrier is taken to be in its band, though many oxides trap holes by themselves. A host's atom between the sites, with an empty site beside it, has sometimes just swung aside by about 1 Å, with its bonds whole. A small v is a vacancy.", "notes_with_values_in_HSE06_unless_they_name_another_method": ["In this host HSE06 traps a hole with no defect, about 0.18 eV from its band's edge. So a defect binds one only by as much as its level is deeper than that.", "Some of these results are doubtful; see the notes after them."], "band_gap_eV": {"HSE06": 5.29, "DD-r²SCAN": 6.01, "HISS": 6.14, "r²SCAN": 4.15}, "level_above_valence_band_eV": {"HSE06": 1.2, "DD-r²SCAN": 1.46, "HISS": 1.82, "r²SCAN": 0.13}, "distance_between_the_minima_u½Å": {"HSE06": 4.86, "DD-r²SCAN": 5.05, "HISS": 5.06, "r²SCAN": 4.93}, "longest_move_of_an_atom_Å": {"HSE06": 0.57, "DD-r²SCAN": 0.6, "HISS": 0.63, "r²SCAN": 0.53}, "part_of_each_relaxation_energy_from_ions_beyond_the_cell_eV": 0.27, "states": [{"charge": 8, "net_spin_μB": 0, "structure_in_HSE06": "One O lies between the sites, with 1 Se at 1.73 Å, 1 Zr at 2.12 Å and 5 O at 2.47 to 2.69 Å. One Se lies between the sites, with 6 O at 1.73 to 1.86 Å and 5 Zr at 2.77 to 3.09 Å. A 3-fold site of O is empty, 1.43 Å from the O and 2.46 Å from the Se. A 3-fold site of O is empty, 1.54 Å from the O and 2.58 Å from the Se. The two empty sites are 2.85 Å apart. Those two atoms are 1.73 Å apart. Of the host's other atoms, these have drawn apart: Zr–O from 2.26 to 3.16 Å, O–Zr from 2.26 to 3.04 Å and Zr–O from 2.27 to 3.09 Å.", "relaxation_is_a_rough_one_from_an_extended_curve_in": "r²SCAN", "relaxation_energy_eV": {"HSE06": 2.05, "DD-r²SCAN": 2.1, "HISS": 2.32, "r²SCAN": 1.63}, "phonon_energy_meV": {"HSE06": 37, "DD-r²SCAN": 37, "HISS": 40, "r²SCAN": 33}, "Huang_Rhys_factor": {"HSE06": 51.0, "DD-r²SCAN": 53.0, "HISS": 55.0, "r²SCAN": 44.0}}, {"charge": 7, "net_spin_μB": 1, "structure_in_HSE06": "One O lies between the sites, with 1 Se at 1.72 Å, 1 Zr at 2.13 Å and 5 O at 2.55 to 2.71 Å. One Se lies between the sites, with 5 O at 1.70 to 2.08 Å and 5 Zr at 2.83 to 3.02 Å. A 3-fold site of O is empty, 1.32 Å from the O and 2.48 Å from the Se. The two empty sites are 2.85 Å apart. Those two atoms are 1.72 Å apart.", "relaxation_energy_eV": {"HSE06": 2.02, "DD-r²SCAN": 2.21, "HISS": 2.3, "r²SCAN": 1.96}, "phonon_energy_meV": {"HSE06": 26, "DD-r²SCAN": 27, "HISS": 28, "r²SCAN": 24}, "Huang_Rhys_factor": {"HSE06": 70.0, "DD-r²SCAN": 75.0, "HISS": 75.0, "r²SCAN": 73.0}}], "electron_capture": {"reaction": "Se_O(+8) + e⁻ → Se_O(+7)", "centre": "attractive", "energy_released_eV": {"HSE06": 4.09, "DD-r²SCAN": 4.55, "HISS": 4.31, "r²SCAN": 4.02}, "barrier_rests_on_an_extended_curve_in": "HISS", "barrier_on_the_curves_eV": {"DD-r²SCAN": "not found, as too few points count"}, "Marcus's_barrier_eV": {"HSE06": 0.52, "DD-r²SCAN": 0.66, "HISS": 0.43, "r²SCAN": 0.69}, "emitted_light_eV": {"HSE06": 2.07, "DD-r²SCAN": 2.34, "HISS": 2.01, "r²SCAN": 2.06}, "its_width_at_0_K_eV": {"HSE06": 0.54, "DD-r²SCAN": 0.55, "HISS": 0.54, "r²SCAN": 0.55}, "doubts_on_the_cross_section": "With the coupling at Se_O(+8) instead, HSE06 gives 3.3e-24 cm². An attractive centre often captures much faster through its hydrogen-like states.", "direct_multiphonon_cross_section_at_300_K_cm²": {"HSE06": 6.4e-23, "HISS": 1.6e-22, "r²SCAN": 2.1e-22}, "its_range_among_the_hybrids_in_decades": 0.4, "in_HSE06": {"coupling_eV_per_u½Å": 0.022, "coupling_taken_at": "Se_O(+7)", "Sommerfeld_factor_at_300_K": 78.0, "coefficient_at_300_K_cm³_per_s": 4.3e-16, "cross_section_cm²": {"150 K": 2.1e-23, "450 K": 4e-22}, "its_activation_energy_near_300_K_eV": 0.09}}, "hole_capture": {"reaction": "Se_O(+7) + h⁺ → Se_O(+8)", "centre": "repulsive", "energy_released_eV": {"HSE06": 1.2, "DD-r²SCAN": 1.46, "HISS": 1.82, "r²SCAN": 0.13}, "barrier_on_the_curves_eV": {"DD-r²SCAN": 0.08, "HISS": 0.04}, "Marcus's_barrier_eV": {"HSE06": 0.09, "DD-r²SCAN": 0.06, "HISS": 0.03, "r²SCAN": 0.39}, "absorbed_light_that_frees_the_carrier_eV": {"HSE06": 3.22, "DD-r²SCAN": 3.67, "HISS": 4.12, "r²SCAN": 2.09}, "doubts_on_the_cross_section": "A point charge overstates the repulsion of so heavy or weakly screened a carrier.", "direct_multiphonon_cross_section_at_300_K_cm²": {"HSE06": "under 1e-24", "DD-r²SCAN": "under 1e-24", "HISS": "under 1e-24", "r²SCAN": "under 1e-24"}, "in_HSE06": {"coupling_eV_per_u½Å": 0.0095, "coupling_taken_at": "Se_O(+8)", "Sommerfeld_factor_at_300_K": 3.5e-13}}, "agreement_between_methods": {"the_level_lies": {"in the gap's lower half": "HSE06, DD-r²SCAN, HISS and r²SCAN"}, "the_lower_barrier_on_the_curves_is": {"the hole's": "HSE06, HISS and r²SCAN"}, "the_electron's_capture_is": {"inverted": "HSE06, DD-r²SCAN, HISS and r²SCAN"}, "the_hole's_capture_is": {"not inverted": "HSE06, DD-r²SCAN, HISS and r²SCAN"}, "range_of_λ_among_the_hybrids_as_percent_of_its_mean": 12}, "atoms_in_HSE06": {"orbital_that_takes_the_carrier": "By Löwdin's projections at x = 0.4 and one k-point, which can make like atoms differ, it has 31% on Se1 (mostly s), 13% on O5 (mostly p), 10% on O2 (mostly p), 10% on O6 (mostly p), 10% on O4 (mostly p) and 7% on O1 (mostly p), and 2% on the half of the atoms that is furthest from the defect.", "bonds_and_near_distances_that_change_most_Å_from_+8_to_+7": ["Zr7–O6 3.087 → 2.423", "O6–Se1 1.861 → 2.469", "Zr8–O5 3.157 → 2.766", "O4–Zr6 3.035 → 2.688", "O5–Se1 1.814 → 2.083", "O4–Se1 1.789 → 1.942"], "columns": "atom | place at x = 0, in Å from the defect's middle | move to x = 1, in Å | moments at x = 0 and 1, in μB | Bader charges likewise", "nearest_atoms": ["Se1 | 0.51 -0.52 1.27 | -0.07 0.04 0.11 | 0.00 0.23 | 3.05 2.38", "O1 | -0.23 0.12 -0.15 | 0.07 0.10 0.08 | 0.00 0.08 | -1.21 -1.20", "O2 | -0.30 0.59 2.33 | -0.09 0.06 0.12 | 0.00 0.14 | -1.24 -1.20", "O3 | -0.71 -1.75 1.44 | 0.01 0.01 0.03 | 0.00 0.00 | -1.27 -1.25", "O4 | 1.54 -1.62 0.31 | 0.21 0.07 0.12 | 0.00 0.15 | -1.28 -1.27", "O5 | 1.31 -1.28 2.71 | 0.04 -0.17 0.27 | 0.00 0.19 | -1.26 -1.26", "O6 | 1.89 0.69 0.98 | 0.38 0.37 -0.21 | 0.00 0.08 | -1.29 -1.37", "Zr1 | 1.58 -0.04 -1.24 | 0.10 0.06 0.12 | 0.00 0.01 | 2.64 2.65", "O7 | -2.44 -1.57 -1.87 | 0.04 0.01 0.00 | 0.00 0.00 | -1.39 -1.40", "Zr2 | -1.77 2.65 -0.39 | 0.02 -0.01 0.01 | 0.00 0.00 | 2.73 2.73", "Zr3 | -1.25 -0.39 -3.11 | 0.04 0.02 0.00 | 0.00 0.00 | 2.74 2.74", "Zr4 | -1.76 -2.85 -0.28 | 0.01 -0.01 -0.02 | 0.00 0.00 | 2.74 2.72", "Zr5 | 0.93 2.46 2.00 | 0.08 -0.02 -0.07 | 0.00 0.00 | 2.71 2.70", "O8 | -0.82 3.15 1.45 | 0.05 -0.01 -0.02 | 0.00 0.00 | -1.32 -1.33", "Zr6 | 3.34 -0.36 2.41 | -0.08 -0.01 -0.10 | 0.00 0.01 | 2.70 2.72", "Zr7 | 3.73 2.73 -0.43 | -0.07 -0.05 0.05 | 0.00 0.01 | 2.71 2.74", "Zr8 | 2.80 -2.77 5.06 | -0.03 0.06 -0.07 | 0.00 0.01 | 2.77 2.77"]}, "curves_in_HSE06": {"columns": "x | Q in u½Å | the cell's energy in eV above its own minimum, of Se_O(+8) | of Se_O(+7). Brackets mark a point that the curve leaves out, as one charge's electrons are changing their state there or before it, and a dash one that wasn't obtained.", "points": ["-0.61 | -2.96 | 2.662 | –", "-0.48 | -2.35 | 1.453 | (4.252)", "-0.35 | -1.69 | 0.642 | 3.297", "-0.22 | -1.08 | 0.229 | 2.636", "0.00 | 0.00 | 0.000 | 1.753", "0.20 | 0.97 | 0.125 | 1.129", "0.40 | 1.94 | 0.422 | 0.638", "0.60 | 2.91 | 0.820 | 0.286", "0.80 | 3.89 | 1.280 | 0.073", "1.00 | 4.86 | 1.785 | 0.000", "1.28 | 6.21 | (2.523) | 0.162", "1.53 | 7.41 | (3.184) | 0.652", "1.74 | 8.43 | – | 1.465", "1.92 | 9.35 | – | 2.654"]}, "host_crystal": {"primitive_cell_Å": ["5.1534 0.0000 -0.0098", "0.0000 5.2249 0.0000", "-0.8617 0.0000 5.2606"], "supercell_matrix": [[-1, -2, -1], [1, -2, 1], [-2, 1, 1]], "nearest_image_Å": 12.5, "means_over_directions_in_r²SCAN": {"optical_permittivity": 4.86, "static_permittivity": 20.1, "mean_longitudinal_optical_phonon_meV": 87}, "masses_of_one_band_and_valley_in_HSE06": {"electron": {"density_of_states": 3.1, "harmonic_mean": 1.4}, "hole": {"density_of_states": 3.3, "harmonic_mean": 2.6}}}, "notes_on_the_results": {"notes_with_values_in_HSE06_unless_they_name_another_method": ["In Se_O(+8), Se has left its site.", "In Se_O(+7), Se has left its site.", "Se_O(+7) is never the lowest charge (a negative U), by at least 0.63 eV: +8 and +6 are equal at 0.57 eV from the valence band's edge.", "In HSE06, DD-r²SCAN, HISS and r²SCAN the charge correction of Se_O(+8) is large or fits poorly, so the level is less sure.", "In HSE06, DD-r²SCAN, HISS and r²SCAN the charge correction of Se_O(+7) is large or fits poorly, so the level is less sure.", "In HISS an atom moves by over 0.6 Å, so one straight vibration describes the change only roughly."]}, "run_times": ["HSE06 relaxation and search for lower electronic states in our DFT code, 3 runs (144 atoms): 25 to 29 s each on one H100.", "HSE06 in our DFT code: both charges' relaxations, the points of both curves, and the searches for lower electronic states (144 atoms): 183 s on one H100.", "HSE06 relaxation of the perfect supercell, and band edges in the primitive cell, in our DFT code (144 atoms): 16 s on one H200.", "HSE06 electron–phonon couplings with the band edges in our DFT code (144 atoms): 130 s on one H100.", "DD-r²SCAN in our DFT code: both charges' relaxations, the points of both curves, and the searches for lower electronic states (144 atoms): 222 s on one H100.", "DD-r²SCAN relaxation of the perfect supercell, and band edges in the primitive cell, in our DFT code (144 atoms): 24 s on one H200.", "HISS in our DFT code: both charges' relaxations, the points of both curves, and the searches for lower electronic states (144 atoms): 244 s on one H100.", "HISS relaxation of the perfect supercell, and band edges in the primitive cell, in our DFT code (144 atoms): 33 s on one H200.", "r²SCAN in our DFT code: both charges' relaxations, the points of both curves, and the searches for lower electronic states (144 atoms): 1,084 s on 32 vCPUs (AMD EPYC 9755).", "r²SCAN relaxation of the perfect supercell, and band edges in the primitive cell, in our DFT code (144 atoms): 12 s on 32 vCPUs (AMD EPYC)."]}